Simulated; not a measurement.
{"material": "amorphous SiO₂/largely crystalline HfO₂ with an oxide layer of 75% Y and 25% Ti", "family": "dipole layers between amorphous silica and largely crystalline hafnia", "design": {"dopant": "Ti", "codopant": "Y", "share": 75}, "added_cations_1e14_per_cm2": {"Ti": 1.81, "Y": 5.44}, "method": "Learned potentials made this structure. NEP89 quenched the two films, and PET-MAD relaxed them, and then, with every mass set to 25 u, melted the middle of the stack at 5000 K, held it at 3200 K for 4.5 ps, cooled it to 1400 K in 9 ps and then to 100 K, and relaxed it. r²SCAN at 500 eV (PAW, Γ point, dipole correction) then relaxed it for up to 12 steps, towards 0.12 eV/Å. Atoms tagged 0 stayed where the potentials put them, and those tagged 2 moved as one body. The undoped stacks' and crystalline oxides' values were calculated beforehand in the DFT code, with the same PAW files. A threshold shift is the vacuum step of a blank, which is the same stack with a layer of HfO₂, less this stack's.", "check_against_measurements": "This method missed its check: for six elements, differences between mean shifts were 0.32 V off, where 0.25 was allowed and predicting no change gives 0.44. That supports a large change's direction, and not its size. The other quantities are unchecked. Measured with Ti alone, in other stacks: about +0.25 V for 1 nm of its oxide (Maeng et al., Applied Physics Letters 96, 082905, 2010). Measured with Y alone, in other stacks: −0.14 V for 0.1 nm of its oxide, and −0.22 V for 0.7 nm (Zheng et al., IEEE Transactions on Electron Devices, 2022).", "limits": "There is no silicon channel, gate metal or fixed charge, and the layer was put at the interface by hand. The potentials have no explicit long-range electrostatics. PET-MAD's energies favour large dipoles more than r²SCAN's do, so it probably exaggerates differences between layers. The slab's free faces can set its gap. The melt's height is fixed by an assumed volume for each oxide, which the added thickness mostly repeats.", "note": "This is one small glass. Its step scatters from glass to glass by 0.6 to 1.2 V, depending on the layer, so only the mean of many is a prediction. A state's shares are as the DFT code divides it among the atoms, and another division would give other shares.", "zero_of_the_shifts": "The blank only adds HfO₂ to HfO₂, which should shift nothing, yet its vacuum step lies 0.26 ± 0.05 V from that of the stack with no layer, for an unknown cause. So the zero of these shifts is unsure by about that much, and those from the blank were mostly more negative than the measured ones. This layer's mean shift is negative from the blank and positive from the stack with no layer, so the calculation doesn't show which way it moves a threshold.", "threshold_shift_of_all_cells_V": {"mean": -0.217, "standard_error": 0.07, "cells": 128, "mean_from_the_stack_with_no_layer": 0.047}, "r2SCAN": {"vacuum_step_hafnia_less_silica_eV": -2.69, "slab_gap_eV": 2.462, "highest_filled_state_shares": {"O": 0.94, "Si": 0.03, "Hf": 0.0, "Ti": 0.0, "Y": 0.02}, "lowest_empty_state_shares": {"O": 0.21, "Si": 0.0, "Hf": 0.05, "Ti": 0.73, "Y": 0.0}, "threshold_shift_V": 1.276, "largest_force_left_eV_per_angstrom": 0.119, "dopants": {"Ti": {"effective_coordination_number": 4.17, "oxygen_bond_angstrom": 1.859, "share_of_its_oxygens_on_Si": 0.11, "share_of_its_oxygens_on_Hf": 0.78}, "Y": {"effective_coordination_number": 5.13, "oxygen_bond_angstrom": 2.242, "share_of_its_oxygens_on_Si": 0.64, "share_of_its_oxygens_on_Hf": 0.46}}, "Si_O_Si_bridges": 40, "oxygens_on_one_Si": 16, "O_O_bonds": 0}, "structure_from_the_learned_potentials": {"cell_angstrom": [10.5, 10.5, 29.0], "elements": "O O O O O Si Si O Si Si Si O Si Si O O O Si O Si Si O O Si Si Si O O O O O Si O O O O O O O O Si O O O Si O O O O O O O O Si O O O Si Si O Si Si Si O Si O Si O O O O O Hf O O O Hf O Hf O O O O O O O Hf O O O Hf Hf O O O O Hf O O O O O O Hf Hf O Hf O Hf O O Hf O O Hf Hf O O Hf O Hf O Hf O Hf O Hf O O Hf O Hf O O Hf O O O O O O O Hf Hf O Ti O Y O Y Y O O O O Ti O Y O O O Y Y O O", "tags": "101011000000111100101101001100010011001110100001010111001011010010110110211222221212112212212221212111111112222111222112211211122212121221211211111111111111111111111", "positions_angstrom": [[9.938, 7.67, 10.898], [6.463, 9.793, 5.093], [8.14, 2.979, 11.873], [7.145, 3.904, 5.474], [7.345, 7.221, 14.454], [9.368, 0.76, 8.871], [5.062, 9.721, 5.931], [4.737, 3.018, 6.017], [2.286, 0.317, 6.011], [1.471, 7.931, 7.28], [6.609, 5.971, 8.366], [3.157, 4.156, 7.747], [9.154, 4.184, 11.633], [1.767, 4.575, 11.939], [1.234, 8.086, 8.878], [8.639, 9.316, 15.761], [5.326, 6.929, 7.992], [5.747, 4.28, 6.209], [8.396, 5.448, 12.329], [3.699, 2.698, 7.207], [0.363, 8.677, 10.108], [5.071, 3.454, 10.62], [3.79, 0.089, 5.375], [9.346, 5.059, 15.32], [8.681, 3.822, 6.042], [6.807, 9.943, 8.36], [10.05, 10.019, 9.654], [4.664, 7.833, 10.719], [4.597, 8.189, 5.822], [6.177, 4.528, 7.76], [0.676, 4.201, 8.386], [4.119, 2.352, 9.986], [8.748, 3.639, 7.662], [8.982, 10.395, 5.154], [0.232, 4.056, 12.063], [6.729, 6.264, 9.959], [1.889, 9.407, 6.722], [8.011, 6.479, 7.646], [9.856, 2.144, 9.54], [7.72, 0.713, 8.849], [2.134, 4.11, 9.053], [4.516, 2.015, 8.426], [8.515, 5.867, 16.55], [9.978, 0.842, 7.37], [9.97, 1.032, 5.754], [5.452, 10.163, 7.47], [8.366, 7.775, 5.331], [2.507, 2.695, 9.757], [2.732, 6.909, 7.028], [1.541, 9.075, 11.244], [0.962, 0.732, 5.147], [3.852, 1.384, 13.843], [3.912, 1.218, 11.194], [2.986, 1.718, 12.441], [9.45, 2.54, 5.395], [2.49, 1.681, 6.884], [7.068, 7.93, 11.987], [7.912, 9.303, 5.672], [6.228, 7.745, 10.536], [6.694, 8.987, 9.627], [9.066, 6.73, 6.386], [6.219, 7.333, 13.296], [4.341, 6.862, 6.682], [4.889, 5.607, 5.777], [1.396, 9.798, 12.692], [9.337, 5.275, 5.704], [9.745, 3.636, 8.91], [1.594, 0.898, 12.563], [0.046, 7.358, 6.716], [2.173, 5.071, 10.382], [9.191, 4.602, 10.045], [7.828, 9.237, 7.306], [9.474, 9.478, 22.367], [6.446, 8.03, 18.565], [6.739, 2.508, 20.218], [0.086, 0.728, 22.087], [6.805, 7.728, 23.458], [5.654, 2.478, 23.897], [4.214, 2.476, 22.377], [2.846, 9.469, 23.84], [4.012, 2.519, 20.268], [0.401, 5.978, 23.903], [3.686, 6.025, 20.223], [5.654, 5.981, 23.897], [4.037, 9.502, 20.172], [4.556, 4.326, 18.436], [6.806, 4.228, 23.463], [2.844, 5.973, 23.851], [6.625, 5.782, 19.715], [0.087, 4.226, 22.09], [9.471, 2.478, 22.37], [7.935, 7.432, 19.802], [2.808, 0.726, 21.892], [5.334, 4.226, 22.081], [2.845, 2.468, 23.856], [2.056, 5.861, 12.814], [9.472, 5.978, 22.366], [3.949, 7.598, 18.262], [0.402, 2.475, 23.907], [1.602, 4.798, 18.248], [8.984, 7.796, 18.102], [6.558, 0.462, 18.619], [5.41, 6.056, 12.774], [2.795, 0.83, 19.777], [2.704, 7.884, 19.812], [8.961, 9.382, 20.234], [4.946, 9.522, 17.981], [5.335, 7.724, 22.072], [4.217, 5.974, 22.376], [2.811, 7.714, 21.891], [8.093, 2.482, 23.835], [1.148, 2.872, 17.008], [8.309, 4.053, 14.673], [5.958, 9.203, 16.259], [1.554, 7.723, 23.476], [1.552, 4.223, 23.483], [8.062, 4.228, 21.878], [1.517, 9.774, 19.713], [7.449, 7.857, 16.466], [8.061, 0.732, 21.878], [6.802, 0.729, 23.46], [9.161, 5.846, 20.174], [8.185, 0.869, 19.71], [8.093, 9.479, 23.828], [7.979, 4.089, 19.783], [9.305, 2.564, 20.206], [10.408, 9.269, 18.634], [2.809, 4.216, 21.899], [0.403, 9.476, 23.904], [4.218, 9.474, 22.369], [5.294, 3.888, 14.285], [1.554, 0.724, 23.478], [3.429, 9.666, 16.736], [0.09, 7.729, 22.082], [2.894, 4.204, 19.608], [5.654, 9.478, 23.89], [8.094, 5.982, 23.83], [10.186, 6.266, 14.672], [8.064, 7.726, 21.875], [0.637, 8.696, 16.794], [1.757, 2.34, 18.935], [5.332, 0.728, 22.075], [5.546, 2.344, 18.59], [10.416, 9.962, 15.482], [7.295, 3.478, 17.986], [5.221, 6.211, 18.482], [0.005, 9.449, 13.491], [9.26, 7.309, 12.871], [2.703, 3.311, 12.484], [4.25, 9.862, 14.878], [6.349, 4.131, 12.207], [9.551, 0.498, 18.292], [4.1, 0.919, 18.323], [2.694, 3.314, 15.94], [2.57, 9.159, 13.589], [4.193, 2.781, 15.095], [0.95, 7.38, 19.131], [0.263, 6.371, 17.329], [0.545, 1.251, 16.028], [10.409, 4.263, 16.315], [5.354, 2.381, 16.424], [3.415, 7.41, 12.324], [6.696, 4.292, 16.032], [5.879, 6.202, 16.824], [5.032, 8.337, 13.658]]}, "structure_after_r2SCAN": {"cell_angstrom": [10.5, 10.5, 29.0], "elements": "O O O O O Si Si O Si Si Si O Si Si O O O Si O Si Si O O Si Si Si O O O O O Si O O O O O O O O Si O O O Si O O O O O O O O Si O O O Si Si O Si Si Si O Si O Si O O O O O Hf O O O Hf O Hf O O O O O O O Hf O O O Hf Hf O O O O Hf O O O O O O Hf Hf O Hf O Hf O O Hf O O Hf Hf O O Hf O Hf O Hf O Hf O Hf O O Hf O Hf O O Hf O O O O O O O Hf Hf O Ti O Y O Y Y O O O O Ti O Y O O O Y Y O O", "tags": "101011000000111100101101001100010011001110100001010111001011010010110110211222221212112212212221212111111112222111222112211211122212121221211211111111111111111111111", "positions_angstrom": [[9.802, 7.691, 10.821], [6.463, 9.793, 5.093], [8.048, 3.104, 11.892], [7.145, 3.904, 5.474], [6.964, 7.438, 14.463], [9.338, 0.799, 8.854], [5.062, 9.721, 5.931], [4.737, 3.018, 6.017], [2.286, 0.317, 6.011], [1.471, 7.931, 7.28], [6.609, 5.971, 8.366], [3.157, 4.156, 7.747], [9.057, 4.298, 11.592], [1.661, 4.64, 11.93], [1.205, 8.096, 8.881], [8.173, 9.598, 15.687], [5.326, 6.929, 7.992], [5.747, 4.28, 6.209], [8.296, 5.578, 12.254], [3.699, 2.698, 7.207], [0.262, 8.685, 10.054], [5.032, 3.454, 10.679], [3.79, 0.089, 5.375], [8.855, 5.335, 15.251], [8.681, 3.822, 6.042], [6.807, 9.943, 8.36], [9.995, 10.047, 9.636], [4.506, 7.834, 10.603], [4.597, 8.189, 5.822], [6.177, 4.528, 7.76], [0.676, 4.201, 8.386], [4.102, 2.364, 9.987], [8.748, 3.639, 7.662], [8.982, 10.395, 5.154], [0.123, 4.144, 12.05], [6.663, 6.284, 9.964], [1.889, 9.407, 6.722], [8.011, 6.479, 7.646], [9.827, 2.172, 9.552], [7.696, 0.73, 8.845], [2.131, 4.134, 9.048], [4.516, 2.015, 8.426], [8.061, 6.117, 16.521], [9.978, 0.842, 7.37], [9.97, 1.032, 5.754], [5.452, 10.163, 7.47], [8.366, 7.775, 5.331], [2.494, 2.722, 9.755], [2.732, 6.909, 7.028], [1.377, 9.086, 11.253], [0.962, 0.732, 5.147], [3.59, 1.443, 13.84], [3.816, 1.232, 11.197], [2.827, 1.757, 12.377], [9.45, 2.54, 5.395], [2.49, 1.681, 6.884], [6.838, 8.012, 11.957], [7.912, 9.303, 5.672], [6.073, 7.756, 10.466], [6.641, 8.994, 9.619], [9.066, 6.73, 6.386], [5.91, 7.49, 13.24], [4.341, 6.862, 6.682], [4.889, 5.607, 5.777], [1.127, 9.872, 12.663], [9.337, 5.275, 5.704], [9.736, 3.66, 8.908], [1.422, 0.947, 12.456], [0.046, 7.358, 6.716], [2.129, 5.104, 10.381], [9.147, 4.657, 10.0], [7.828, 9.237, 7.306], [8.856, 9.772, 22.364], [5.886, 8.306, 18.611], [6.164, 2.809, 20.204], [-0.531, 1.022, 22.084], [6.187, 8.021, 23.454], [5.036, 2.772, 23.894], [3.597, 2.77, 22.374], [2.228, 9.763, 23.836], [3.418, 2.818, 20.266], [-0.216, 6.272, 23.9], [3.093, 6.31, 20.229], [5.037, 6.275, 23.894], [3.46, 9.79, 20.172], [4.008, 4.617, 18.424], [6.188, 4.522, 23.46], [2.227, 6.266, 23.848], [6.076, 6.064, 19.713], [-0.531, 4.52, 22.087], [8.853, 2.772, 22.366], [7.396, 7.726, 19.789], [2.191, 1.02, 21.889], [4.716, 4.52, 22.078], [2.228, 2.762, 23.853], [1.953, 5.917, 12.819], [8.855, 6.272, 22.362], [3.41, 7.872, 18.265], [-0.216, 2.769, 23.904], [1.105, 5.086, 18.14], [8.439, 8.079, 18.063], [6.018, 0.753, 18.601], [5.184, 6.162, 12.755], [2.226, 1.128, 19.752], [2.137, 8.172, 19.795], [8.408, 9.665, 20.216], [4.429, 9.803, 17.982], [4.718, 8.018, 22.068], [3.599, 6.268, 22.373], [2.194, 8.008, 21.888], [7.475, 2.776, 23.832], [0.697, 3.148, 16.885], [7.751, 4.393, 14.588], [5.499, 9.423, 16.275], [0.936, 8.017, 23.473], [0.934, 4.517, 23.48], [7.444, 4.522, 21.875], [0.96, 10.068, 19.653], [7.006, 8.126, 16.417], [7.444, 1.026, 21.874], [6.185, 1.022, 23.457], [8.598, 6.137, 20.187], [7.634, 1.16, 19.695], [7.475, 9.772, 23.824], [7.418, 4.382, 19.78], [8.733, 2.856, 20.218], [9.853, 9.566, 18.573], [2.192, 4.51, 21.896], [-0.215, 9.77, 23.901], [3.601, 9.768, 22.366], [4.919, 4.02, 14.246], [0.936, 1.018, 23.475], [2.97, 9.933, 16.695], [-0.528, 8.023, 22.079], [2.336, 4.499, 19.562], [5.036, 9.772, 23.887], [7.476, 6.276, 23.826], [9.745, 6.542, 14.655], [7.446, 8.02, 21.872], [0.111, 9.004, 16.739], [1.234, 2.631, 18.838], [4.714, 1.022, 22.072], [4.991, 2.629, 18.578], [9.946, 10.228, 15.363], [6.771, 3.76, 17.982], [4.701, 6.505, 18.466], [-0.326, 9.642, 13.386], [8.968, 7.506, 12.753], [2.555, 3.347, 12.476], [3.859, 9.936, 14.84], [6.248, 4.237, 12.285], [8.989, 0.797, 18.288], [3.561, 1.193, 18.333], [2.255, 3.516, 15.812], [2.2, 9.17, 13.624], [3.783, 2.938, 15.022], [0.394, 7.669, 19.084], [-0.204, 6.664, 17.229], [0.048, 1.496, 15.981], [9.919, 4.489, 16.192], [4.873, 2.653, 16.44], [3.149, 7.53, 12.166], [6.189, 4.568, 16.032], [5.392, 6.485, 16.821], [4.726, 8.532, 13.487]]}, "run_times": ["melt and quench of 2 cells with the learned potential PET-MAD, 64 runs (165 atoms): 2,120 to 9,281 s each on 4 vCPUs (AMD EPYC, Intel Xeon).", "r²SCAN relaxation, 128 runs (165 atoms): 113 to 1,138 s each on 16 vCPUs (AMD EPYC, Intel Xeon).", "HSE06 single point, 4 runs (165 atoms): 720 to 931 s each on 16 vCPUs (Intel Xeon)."]}